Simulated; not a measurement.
{"formula": "TiMo", "space_group": "Cmmm", "property": "relaxed structure and formation energy", "method": {"name": "r²SCAN", "program": "dft", "known_error": "On alloys and other crystals with few anions or none in our tests, it missed measured formation enthalpies by 0.05 eV per atom and volumes by 1.5% on average. Its competing phases and elements may have used any of our builds. Put on one zero, their energies agreed within 0.13 meV per atom in nine of ten, but about one magnetic run in fifty ended in another state."}, "notes": ["A learned potential took the relaxation's first steps, and DFT finished it. No distortion of lower symmetry was looked for, except any that an order of spins or orbitals brings, so the crystal may be unstable against one.", "The hull is built from a list of measured and predicted phases of these elements, in the same method. Most of those were relaxed by a learned potential and then loosely by DFT, which in a few left the potential's cell as it was.", "In our tests the cohesive energies of 22 transition metals missed by 0.4 eV per atom on average, and a compound carries its elements' errors in proportion.", "The states at the Fermi level are averaged over about 0.1 eV.", "A label such as Ti1 counts that element's sites, in the structure's order.", "The formation energy is relative to ω-Ti (lower in r²SCAN than its usual form) and bcc Mo.", "r²SCAN can give a metal moments that are too large, or that the real one lacks, and can choose the wrong order."], "caution": "Some of these results are doubtful; see the notes after them.", "structure": {"cell": {"a": 4.446, "b": 16.172, "c": 4.449}, "sites": [["Ti", "2a", 0, 0, 0], ["Ti", "4i", 0, 0.3973, 0], ["Ti", "4j", 0, 0.1029, 0.5], ["Mo", "2c", 0.5, 0, 0.5], ["Mo", "4i", 0, 0.2038, 0], ["Mo", "4j", 0, 0.2955, 0.5]], "relaxed_in": "r²SCAN", "before_relaxation": {"source": "a calculated one from the Open Quantum Materials Database", "space_group": "Cmmm", "cell": {"a": 4.461, "b": 15.999, "c": 4.467}, "sites": [["Ti", "2a", 0, 0, 0], ["Ti", "4i", 0, 0.3976, 0], ["Ti", "4j", 0, 0.1018, 0.5], ["Mo", "2c", 0.5, 0, 0.5], ["Mo", "4i", 0, 0.2021, 0], ["Mo", "4j", 0, 0.2965, 0.5]]}}, "values": {"formation_energy_eV_per_atom": -0.074, "energy_above_hull_meV_per_atom": 44, "cohesive_energy_eV_per_atom": 5.23, "band_gap_eV": 0.0, "states_at_fermi_level_per_eV_per_atom": 1.09, "unenhanced_sommerfeld_coefficient_mJ_per_K2_per_mol_of_atoms": 2.56, "density_g_per_cm3": 7.47, "volume_Å3_per_atom": 15.99, "magnetic_order": "ferromagnetic", "kind_of_order_is_decided_in_this_method": false, "net_moment_μB_per_formula_unit": 0.43, "dimensions_of_bonding": 3, "is_polar": false, "nearest_neighbours_Å": {"Mo–Mo": 2.67, "Ti–Mo": 2.76, "Ti–Ti": 2.78}, "neighbours": {"Ti1": "8 Ti at 2.78 Å and 6 Mo (4 at 3.14 and 2 at 3.30 Å)", "Ti2": "7 Mo (6 at 2.76 to 2.78 and 1 at 3.13 Å) and 7 Ti (2 at 2.78, 4 at 3.14 and 1 at 3.32 Å)", "Ti3": "7 Mo (4 at 2.76, 2 at 2.78 and 1 at 3.12 Å) and 7 Ti (2 at 2.78, 4 at 3.14 and 1 at 3.33 Å)", "Mo1": "12 Ti (8 at 2.78 and 4 at 3.14 Å) and 2 Mo at 3.31 Å", "Mo2": "8 Mo (2 at 2.67, 2 at 2.68 and 4 at 3.14 Å) and 6 Ti (4 at 2.76, 1 at 3.13 and 1 at 3.30 Å)", "Mo3": "9 Mo (4 at 2.67, 4 at 3.14 and 1 at 3.31 Å) and 5 Ti (2 at 2.76, 2 at 2.77 and 1 at 3.12 Å)"}, "lowest_mixture_of_other_formulas": [{"formula": "Ti3Mo2", "space_group": "R-3m", "share_of_atoms": 0.625, "formation_energy_eV_per_atom": -0.101, "structure_is_by_analogy": true}, {"formula": "TiMo2", "space_group": "I4/mmm", "share_of_atoms": 0.375, "formation_energy_eV_per_atom": -0.147, "structure_is_from": "OQMD"}], "energy_above_that_mixture_meV_per_atom": 44}, "notes_on_the_results": {"notes": ["Another structure of this formula, one from Alexandria in space group Imma, lies 37 meV per atom below the crystal. That structure has a formation energy of −0.111 eV per atom and 16.0 Å³ per atom, and is listed with 4 atoms in its primitive cell. On its own mesh of k-points, that structure's gap is zero in r²SCAN.", "The magnetic order is undecided, since the lowest states are too close to rank with confidence."]}, "run_times": {"relaxation_and_ground_state": ["The learned potential PET-MAD, first guess at the structure, which DFT may not use (10 atoms): 10 s on 4 vCPUs (Intel Xeon).", "r²SCAN single point (10 atoms, 75 k-points, spin-polarised): 35 s on 4 vCPUs (Intel Xeon).", "r²SCAN relaxation, 2 runs (10 atoms, spin-polarised): 26 s (280 k-points, 6 steps) and 43 s (576 k-points, 4 steps) on 16 vCPUs (Intel Xeon).", "r²SCAN single point, 6 runs (10 atoms, light settings): from 15 s (216 k-points) to 31 s (240 k-points, spin-polarised) on 4 vCPUs (Intel Xeon), summing to 2.5 min.", "r²SCAN single point, 10 runs (spin-polarised): from 23 s (20 atoms, 120 k-points, light settings) to 76 s (40 atoms, 60 k-points, light settings) on 16 vCPUs (Intel Xeon), summing to 6.2 min.", "r²SCAN single point with band energies (10 atoms, 576 k-points, bands at 262 k-points, spin-polarised): 44 s on 16 vCPUs (Intel Xeon).", "Together these used 2.4 vCPU-hours."]}}